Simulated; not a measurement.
{"formula": "Cs8AmO6", "space_group": "R-3", "property": "orbital make-up of the electronic states", "method": {"name": "r²SCAN+rVV10, with Löwdin's projections of the states", "program": "our DFT code", "known_error": "In our tests on 61 crystals, our DFT code and VASP agreed within 0.05 eV on a centre and 1 point on a share nine times in ten, but another choice of orbitals often changes a share by 10 to 60% of itself, and typically moves a centre by 0.1 eV, or by 0.3 for an early metal's d and 0.7 for a metal's p."}, "notes": ["Our DFT code projects the states on free atoms' orbitals, made orthogonal by Löwdin's method, and our own script averages over energy, so counts and shares are approximate.", "A shell's centre is the mean energy of the middle 80% of its filled states, over all its element's atoms, and its marks are the means around their 10% and 90% points. Its count includes its share of the bonds, so a formally empty shell has one too.", "What a shell has below the lowest energy that is counted, as in the 2s bands of N, O and F, is left out, so its count can be short.", "Energies are from the valence-band top, and states are counted down to −12 eV, or −17 for Cs 5p. A shell may have gaps between its marks, so its centre is a mean and needn't be a level. Weight in a distant band can pull a mark far out, and the centre too.", "In reality the 5f states of Am are much changed by spin–orbit coupling and by correlation, which are left out, so their figures are only a rough guide.", "The shares of the highest filled and the lowest empty state are means over any states that are degenerate with them. Those within 0.3 eV can differ, since a flatter band nearby can outweigh that state.", "The empty d shell of Cs isn't projected on, so the other atoms' shares take in part of that weight.", "The d shell of Am is wide enough to take in part of the neighbours' states, so its weight in the filled states can be too high.", "These states are calculated without spin–orbit coupling, which would split Cs 5p.", "The remaining notes are on the crystal's structure and ground state.", "Nearly all the compounds of Am from which the hull is built are copies of like elements' compounds, so a missing competing phase is likelier than usual.", "A partly filled 5f shell has several states in r²SCAN, and a calculation can end in one that is up to 0.1 eV per atom above the lowest, with another gap and another ranking of the magnetic orders. In our tests against measurement, r²SCAN bound trivalent americium too weakly, by about 0.8 eV for each Am atom, and tetravalent by 0.4. So it can make americium divalent where it really isn't.", "r²SCAN puts the filled 5f levels of americium too high and the empty ones too low, so the real gap may be much wider than r²SCAN's, as it was by 1.5 to 2 eV in our tests of three dioxides.", "The ground state's two gaps alone don't show whether spin–orbit coupling has inverted the bands.", "With spin–orbit coupling a gap in r²SCAN+rVV10 is usually too narrow, unless the bands are inverted, so it needn't be nearer the real one than the gap without.", "r²SCAN+rVV10 can choose the wrong magnetic order, or give one to a crystal that really has none."], "caution": "Some of these results are doubtful; see the notes after them.", "structure": {"cell": {"a": 7.134, "c": 27.715}, "sites": [["Cs", "6c", 0, 0, 0.3333], ["Cs", "18f", 0.0082, 0.3324, 0.2285], ["Am", "3a", 0, 0, 0], ["O", "18f", 0.0017, 0.2517, 0.0514]], "relaxed_in": "r²SCAN+rVV10", "starting_structure": "a guess, made by putting other elements into another crystal's structure, with its cell estimated from like compounds, by learned potentials and a fit to DFT's volumes"}, "values": {"filled_shells": {"Cs 5p": {"electrons_per_atom": 5.9, "centre_eV": -9.79, "lower_mark_eV": -10.7, "upper_mark_eV": -8.7}, "Am 6d": {"electrons_per_atom": 1.5, "centre_eV": -2.82, "lower_mark_eV": -7.3, "upper_mark_eV": -2.2}, "Am 5f": {"electrons_per_atom": 5.9, "centre_eV": -1.33, "lower_mark_eV": -2.5, "upper_mark_eV": -0.2}, "O 2p": {"electrons_per_atom": 5.2, "centre_eV": -2.18, "lower_mark_eV": -3.2, "upper_mark_eV": -1.5}}, "shares_within_0.3_eV_of_the_valence_band_top_percent": {"Am 5f": 58, "O 2p": 31, "the rest": 10}, "shares_within_0.3_eV_of_the_conduction_band_bottom_percent": {"Am 5f": 19, "O 2p": 7, "the rest": 73}, "shares_of_the_highest_filled_state_percent": {"Am 5f": 57, "O 2p": 36, "the rest": 7}, "shares_of_the_lowest_empty_state_percent": {"O 2p": 3, "the rest": 97}}, "ground_state": {"method": "r²SCAN+rVV10", "program": "our DFT code", "energy_above_hull_meV_per_atom": 37, "magnetic_order": "antiferromagnetic", "kind_of_order_is_decided_in_this_method": false}, "notes_on_the_results": {"notes": ["The highest energy at which Cs 5p holds most of the states is −8.49 eV, and the next band begins 5.25 eV above that.", "The rest of the states lies in shells that aren't named, such as most elements' outer s, or in no orbital, as between the atoms. At the conduction-band bottom it is so large that the named shells are a poor description. Most metals' empty p shells aren't projected on, so their neighbours' counts and shares take in part of that weight.", "The remaining notes are on the crystal's structure and ground state.", "The ground state's moments on americium are the spins alone, without the orbital moments that spin–orbit coupling brings. The real moments on americium, and their order, may be quite different, or they may vanish.", "The magnetic order is undecided, since the lowest states are too close to rank with confidence. The spins lie 7.1 Å or more apart and hardly couple, so they would be paramagnetic at all but the lowest temperatures."]}, "run_times": {"this_property": ["Our DFT code, r²SCAN+rVV10 single point with density of states (30 atoms, 48 k-points, 240-point k-mesh for the density of states, spin-polarised): 8.3 min on 16 vCPUs (Intel Xeon)."]}}